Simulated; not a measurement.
{"material": "amorphous SiO₂/largely crystalline HfO₂ with an oxide layer of 75% W and 25% Nb", "family": "dipole layers between amorphous silica and largely crystalline hafnia", "design": {"dopant": "W", "codopant": "Nb", "share": 25}, "added_cations_1e14_per_cm2": {"Nb": 1.81, "W": 5.44}, "method": "Learned potentials made this structure. NEP89 quenched the two films, and PET-MAD relaxed them, and then, with every mass set to 25 u, melted the middle of the stack at 5000 K, held it at 3200 K for 4.5 ps, cooled it to 1400 K in 9 ps and then to 100 K, and relaxed it. r²SCAN at 500 eV (PAW, Γ point, dipole correction) then relaxed it for up to 12 steps, towards 0.12 eV/Å. Atoms tagged 0 stayed where the potentials put them, and those tagged 2 moved as one body. The undoped stacks' and crystalline oxides' values were calculated beforehand in the DFT code, with the same PAW files. A threshold shift is the vacuum step of a blank, which is the same stack with a layer of HfO₂, less this stack's.", "check_against_measurements": "This method missed its check: for six elements, differences between mean shifts were 0.32 V off, where 0.25 was allowed and predicting no change gives 0.44. That supports a large change's direction, and not its size. The other quantities are unchecked. No measured shift was compared for Nb. No measured shift was compared for W.", "limits": "There is no silicon channel, gate metal or fixed charge, and the layer was put at the interface by hand. The potentials have no explicit long-range electrostatics. PET-MAD's energies favour large dipoles more than r²SCAN's do, so it probably exaggerates differences between layers. The slab's free faces can set its gap. The melt's height is fixed by an assumed volume for each oxide, which the added thickness mostly repeats.", "note": "This is one small glass. Its step scatters from glass to glass by 0.6 to 1.2 V, depending on the layer, so only the mean of many is a prediction. A state's shares are as the DFT code divides it among the atoms, and another division would give other shares.", "zero_of_the_shifts": "The blank only adds HfO₂ to HfO₂, which should shift nothing, yet its vacuum step lies 0.26 ± 0.05 V from that of the stack with no layer, for an unknown cause. So the zero of these shifts is unsure by about that much, and those from the blank were mostly more negative than the measured ones. This layer's mean shift is negative from the blank and positive from the stack with no layer, so the calculation doesn't show which way it moves a threshold.", "threshold_shift_of_all_cells_V": {"mean": -0.154, "standard_error": 0.077, "cells": 127, "mean_from_the_stack_with_no_layer": 0.11}, "r2SCAN": {"vacuum_step_hafnia_less_silica_eV": -1.57, "slab_gap_eV": 2.894, "highest_filled_state_shares": {"O": 0.95, "Si": 0.01, "Hf": 0.03, "W": 0.0, "Nb": 0.0}, "lowest_empty_state_shares": {"O": 0.38, "Si": 0.0, "Hf": 0.05, "W": 0.56, "Nb": 0.01}, "threshold_shift_V": -0.433, "largest_force_left_eV_per_angstrom": 0.878, "dopants": {"Nb": {"effective_coordination_number": 4.5, "oxygen_bond_angstrom": 1.912, "share_of_its_oxygens_on_Si": 0.09, "share_of_its_oxygens_on_Hf": 0.64}, "W": {"effective_coordination_number": 4.68, "oxygen_bond_angstrom": 1.84, "share_of_its_oxygens_on_Si": 0.25, "share_of_its_oxygens_on_Hf": 0.43}}, "Si_O_Si_bridges": 43, "oxygens_on_one_Si": 10, "O_O_bonds": 0}, "structure_from_the_learned_potentials": {"cell_angstrom": [10.5, 10.5, 31.0], "elements": "O O Si O Si Si Si O O O O Si O O O O O O O Si O Si O Si O Si Si O O Si O Si O O O O O Si O O Si O Si Si O O Si O O O O Si Si O O O Si O Si O O O O O O O O Si O Si Si O Hf O O Hf O Hf O O Hf O Hf O O O O O Hf Hf O O Hf O O O O Hf O O Hf O O O O O O O Hf Hf O O O O Hf O Hf O Hf Hf O O Hf Hf Hf O O Hf O O Hf O Hf O O O O Hf O Hf O O O O O O O O O W W O O O O W O W O O O O O O O O W Nb W O O O O Nb O", "tags": "0111000110110110100101010110110110111100010001011111101100011000100111012211111112222121122112112121121111221221212222211222112122222111221121211111111111111111111111111111111", "positions_angstrom": [[1.367, 3.552, 9.148], [0.0, 4.767, 10.833], [6.888, 4.855, 9.62], [3.066, 2.497, 14.248], [2.68, 0.043, 7.353], [1.785, 3.06, 7.652], [7.221, 2.867, 6.037], [4.184, 9.789, 12.981], [8.803, 9.236, 11.077], [1.906, 1.447, 7.585], [8.539, 3.266, 12.558], [4.052, 8.291, 12.385], [5.672, 4.278, 8.74], [2.325, 8.482, 17.22], [4.046, 5.32, 12.496], [3.459, 10.0, 8.699], [7.203, 6.536, 16.891], [0.466, 3.497, 6.727], [2.461, 7.602, 8.679], [1.002, 8.366, 16.244], [6.526, 1.433, 5.636], [2.83, 5.96, 13.436], [8.234, 2.994, 7.389], [7.544, 10.155, 10.624], [9.153, 5.465, 6.659], [5.555, 5.888, 12.229], [8.536, 2.594, 11.078], [6.089, 9.77, 6.87], [10.036, 2.284, 10.545], [5.562, 0.059, 12.673], [8.081, 5.749, 8.978], [10.386, 8.866, 10.924], [6.823, 9.913, 13.502], [5.876, 3.805, 6.25], [1.121, 9.427, 15.02], [0.083, 7.278, 11.04], [6.105, 5.735, 10.723], [0.744, 3.362, 10.632], [10.291, 7.312, 7.972], [7.688, 7.738, 7.447], [4.943, 3.433, 7.561], [0.686, 9.445, 12.214], [8.811, 6.591, 7.78], [9.366, 3.856, 6.507], [3.839, 0.305, 6.205], [3.662, 8.342, 10.823], [5.399, 0.698, 6.602], [1.648, 2.999, 11.961], [9.165, 5.892, 12.738], [6.656, 5.141, 13.144], [2.938, 7.575, 13.278], [0.064, 5.944, 11.914], [8.193, 4.705, 13.231], [5.242, 8.067, 8.66], [7.627, 3.573, 10.218], [0.491, 3.327, 14.488], [3.756, 8.474, 9.231], [8.5, 3.417, 5.117], [6.584, 8.789, 8.037], [5.329, 1.573, 13.175], [1.353, 5.658, 12.826], [1.533, 9.385, 7.057], [3.312, 3.668, 7.35], [7.314, 9.8, 9.086], [7.866, 1.153, 11.086], [0.505, 9.265, 9.449], [5.182, 1.82, 7.792], [0.447, 10.063, 13.695], [9.348, 10.032, 13.967], [1.57, 2.525, 13.544], [1.046, 8.33, 8.235], [1.028, 1.032, 13.561], [8.408, 9.635, 24.348], [4.91, 0.57, 25.875], [4.933, 9.44, 22.254], [7.157, 4.832, 17.993], [7.203, 4.064, 19.975], [1.39, 5.119, 20.141], [7.836, 9.112, 18.632], [1.401, 9.046, 22.249], [10.251, 2.646, 21.776], [10.156, 5.503, 24.067], [1.404, 4.384, 24.352], [3.158, 0.247, 24.064], [3.157, 5.494, 24.057], [0.027, 6.469, 20.922], [10.158, 0.252, 24.056], [0.832, 6.913, 15.615], [1.688, 5.354, 16.48], [6.658, 6.97, 25.449], [1.406, 0.569, 25.877], [4.876, 1.632, 21.908], [4.878, 0.133, 20.363], [1.404, 3.011, 25.826], [10.435, 4.424, 16.806], [8.356, 4.109, 22.286], [4.903, 3.012, 25.83], [4.685, 5.623, 20.562], [3.156, 2.968, 23.87], [1.761, 5.876, 18.378], [6.709, 2.724, 21.602], [8.405, 5.822, 25.883], [10.099, 4.032, 20.304], [1.483, 4.106, 22.165], [2.824, 6.419, 21.017], [1.43, 1.606, 21.593], [10.157, 8.226, 23.869], [6.657, 8.224, 23.866], [3.181, 8.24, 21.766], [10.158, 6.973, 25.454], [4.908, 5.821, 25.872], [5.067, 4.209, 22.055], [10.158, 2.976, 23.869], [8.481, 1.566, 21.829], [3.158, 6.967, 25.445], [3.158, 8.22, 23.861], [10.159, 1.719, 25.45], [6.659, 0.251, 24.058], [6.658, 1.717, 25.454], [3.121, 2.677, 21.662], [8.23, 9.401, 22.235], [8.409, 0.569, 25.876], [1.407, 9.634, 24.348], [3.158, 1.717, 25.454], [8.618, 5.441, 20.775], [6.633, 1.222, 20.094], [8.407, 8.264, 25.822], [10.113, 8.22, 21.762], [4.907, 8.262, 25.819], [8.41, 3.011, 25.824], [4.907, 4.379, 24.351], [6.658, 5.499, 24.06], [8.408, 4.386, 24.354], [10.499, 1.785, 16.765], [3.714, 1.66, 19.668], [4.976, 7.014, 22.129], [1.41, 8.263, 25.82], [4.909, 9.633, 24.348], [3.325, 4.121, 20.098], [8.274, 10.48, 20.412], [1.41, 5.822, 25.878], [6.661, 6.453, 20.59], [6.652, 2.972, 23.873], [8.542, 4.457, 14.79], [7.849, 9.221, 16.08], [2.726, 3.677, 16.922], [8.127, 3.392, 17.102], [2.974, 5.434, 14.921], [6.515, 9.082, 20.511], [4.782, 2.142, 14.983], [6.628, 7.908, 21.853], [5.508, 3.648, 15.168], [9.628, 1.378, 19.576], [5.458, 7.478, 12.541], [1.561, 2.956, 18.957], [7.798, 0.019, 14.927], [8.317, 7.012, 22.14], [9.5, 3.251, 15.802], [9.875, 9.309, 20.224], [6.012, 10.063, 11.199], [8.665, 6.147, 18.812], [10.161, 8.512, 17.173], [3.398, 9.226, 20.116], [4.976, 9.927, 18.317], [6.258, 0.942, 15.441], [1.55, 0.191, 18.458], [4.087, 8.422, 17.897], [8.451, 7.796, 17.64], [0.547, 1.556, 18.467], [4.307, 1.765, 16.757], [8.662, 1.68, 15.117], [4.566, 6.992, 18.939], [4.85, 8.025, 16.434], [3.77, 2.98, 18.212], [5.213, 4.212, 18.274]]}, "structure_after_r2SCAN": {"cell_angstrom": [10.5, 10.5, 31.0], "elements": "O O Si O Si Si Si O O O O Si O O O O O O O Si O Si O Si O Si Si O O Si O Si O O O O O Si O O Si O Si Si O O Si O O O O Si Si O O O Si O Si O O O O O O O O Si O Si Si O Hf O O Hf O Hf O O Hf O Hf O O O O O Hf Hf O O Hf O O O O Hf O O Hf O O O O O O O Hf Hf O O O O Hf O Hf O Hf Hf O O Hf Hf Hf O O Hf O O Hf O Hf O O O O Hf O Hf O O O O O O O O O W W O O O O W O W O O O O O O O O W Nb W O O O O Nb O", "tags": "0111000110110110100101010110110110111100010001011111101100011000100111012211111112222121122112112121121111221221212222211222112122222111221121211111111111111111111111111111111", "positions_angstrom": [[1.367, 3.552, 9.148], [-0.073, 4.716, 10.802], [6.917, 4.827, 9.608], [3.114, 2.43, 14.254], [2.68, 0.043, 7.353], [1.785, 3.06, 7.652], [7.221, 2.867, 6.037], [4.279, 9.743, 13.058], [8.82, 9.297, 11.091], [1.906, 1.447, 7.585], [8.516, 3.246, 12.586], [4.129, 8.28, 12.386], [5.672, 4.278, 8.74], [2.867, 9.161, 17.226], [4.13, 5.288, 12.418], [3.459, 10.0, 8.699], [7.726, 6.849, 17.024], [0.466, 3.497, 6.727], [2.461, 7.602, 8.679], [1.554, 8.813, 16.283], [6.526, 1.433, 5.636], [2.854, 5.896, 13.281], [8.234, 2.994, 7.389], [7.55, 10.172, 10.621], [9.153, 5.465, 6.659], [5.633, 5.889, 12.206], [8.567, 2.591, 11.093], [6.089, 9.77, 6.87], [10.102, 2.244, 10.659], [5.648, 0.037, 12.755], [8.081, 5.749, 8.978], [10.36, 8.838, 10.909], [6.932, 9.99, 13.612], [5.876, 3.805, 6.25], [1.33, 9.787, 14.992], [-0.088, 7.243, 10.897], [6.164, 5.72, 10.708], [0.779, 3.367, 10.632], [10.291, 7.312, 7.972], [7.688, 7.738, 7.447], [4.943, 3.433, 7.561], [0.639, 9.241, 12.278], [8.811, 6.591, 7.78], [9.366, 3.856, 6.507], [3.839, 0.305, 6.205], [3.674, 8.373, 10.834], [5.399, 0.698, 6.602], [1.797, 3.13, 11.897], [9.247, 5.863, 12.795], [6.742, 5.198, 13.15], [3.073, 7.502, 13.297], [0.028, 5.945, 11.815], [8.252, 4.693, 13.282], [5.242, 8.067, 8.66], [7.684, 3.561, 10.197], [0.481, 3.122, 14.303], [3.756, 8.474, 9.231], [8.5, 3.417, 5.117], [6.584, 8.789, 8.037], [5.371, 1.564, 13.183], [1.414, 5.781, 12.574], [1.533, 9.385, 7.057], [3.312, 3.668, 7.35], [7.314, 9.8, 9.086], [7.855, 1.177, 11.047], [0.505, 9.265, 9.449], [5.182, 1.82, 7.792], [0.574, 10.155, 13.609], [9.492, 10.348, 13.951], [1.702, 2.478, 13.407], [1.046, 8.33, 8.235], [1.268, 0.977, 13.103], [8.982, 10.161, 24.452], [5.484, 1.097, 25.98], [5.521, 9.979, 22.348], [7.812, 5.196, 18.158], [7.845, 4.55, 20.152], [1.915, 5.738, 20.226], [8.467, 9.552, 18.697], [1.963, 9.594, 22.35], [10.859, 3.203, 21.867], [10.729, 6.029, 24.171], [1.977, 4.91, 24.456], [3.732, 0.773, 24.168], [3.73, 6.021, 24.162], [0.568, 7.028, 21.085], [10.732, 0.778, 24.16], [1.741, 7.365, 15.67], [2.081, 5.658, 16.51], [7.231, 7.497, 25.553], [1.979, 1.095, 25.981], [5.449, 2.157, 22.022], [5.426, 0.696, 20.451], [1.977, 3.538, 25.931], [10.889, 4.664, 16.42], [8.959, 4.637, 22.41], [5.476, 3.539, 25.935], [5.201, 6.191, 20.662], [3.729, 3.495, 23.974], [1.911, 6.334, 18.422], [7.294, 3.234, 21.715], [8.978, 6.349, 25.987], [10.712, 4.572, 20.397], [2.048, 4.628, 22.302], [3.357, 6.998, 21.114], [2.025, 2.18, 21.587], [10.73, 8.752, 23.974], [7.23, 8.75, 23.97], [3.741, 8.812, 21.865], [10.731, 7.499, 25.559], [5.481, 6.348, 25.976], [5.578, 4.736, 22.123], [10.732, 3.502, 23.973], [9.07, 2.103, 21.916], [3.732, 7.494, 25.549], [3.731, 8.747, 23.966], [10.732, 2.246, 25.554], [7.232, 0.778, 24.163], [7.232, 2.244, 25.558], [3.713, 3.265, 21.734], [8.803, 9.951, 22.325], [8.982, 1.096, 25.98], [1.981, 10.161, 24.452], [3.731, 2.244, 25.559], [9.19, 5.987, 20.909], [7.203, 1.749, 20.202], [8.98, 8.791, 25.926], [10.67, 8.793, 21.866], [5.48, 8.789, 25.924], [8.983, 3.537, 25.928], [5.48, 4.906, 24.456], [7.232, 6.025, 24.164], [8.981, 4.913, 24.458], [10.908, 2.013, 16.806], [4.269, 2.25, 19.808], [5.52, 7.563, 22.215], [1.983, 8.789, 25.925], [5.482, 10.16, 24.452], [3.813, 4.706, 20.119], [8.871, 11.032, 20.492], [1.983, 6.348, 25.982], [7.196, 6.983, 20.677], [7.226, 3.499, 23.977], [8.62, 4.442, 14.846], [8.169, 9.447, 16.141], [3.822, 4.867, 17.152], [8.75, 3.697, 17.322], [2.785, 5.15, 14.671], [7.095, 9.613, 20.583], [4.87, 2.223, 14.967], [7.179, 8.451, 21.941], [5.59, 3.739, 14.898], [10.215, 1.965, 19.663], [5.542, 7.478, 12.492], [2.188, 3.439, 18.618], [7.952, 0.203, 14.974], [8.859, 7.568, 22.237], [9.798, 3.371, 15.795], [10.469, 9.884, 20.322], [6.07, 10.048, 11.273], [9.24, 6.613, 18.942], [10.684, 8.761, 17.169], [3.969, 9.79, 20.214], [5.514, 10.472, 18.382], [6.323, 1.074, 15.491], [2.03, 0.598, 18.589], [4.614, 8.974, 17.959], [8.956, 8.179, 17.708], [1.098, 2.0, 18.484], [4.365, 2.24, 16.796], [8.778, 1.785, 15.452], [5.036, 7.511, 19.006], [5.379, 8.538, 16.51], [4.347, 3.516, 18.255], [5.959, 4.424, 18.45]]}, "run_times": ["melt and quench of 2 cells with the learned potential PET-MAD, 64 runs (175 atoms): 2,221 to 6,387 s each on 4 vCPUs (AMD EPYC, Intel Xeon).", "r²SCAN relaxation, 128 runs (175 atoms): 112 to 1,471 s each on 16 vCPUs (AMD EPYC, Intel Xeon).", "HSE06 single point, 4 runs (175 atoms): 628 to 1,194 s each on 16 vCPUs (AMD EPYC, Intel Xeon)."]}